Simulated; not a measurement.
{"formula": "AgV2S4", "space_group": "C2/m", "property": "band gap", "method": {"name": "HSE06, without phonons or spin–orbit coupling", "program": "The DFT code, with its own PAW data", "known_error": "In our tests on 44 magnetic insulators of 3d metals, HSE06 missed the measured gap, mostly an edge of absorption, by 0.7 eV on average, and was usually too wide."}, "notes": ["HSE06 can open a false gap in a magnetic chalcogenide, pnictide or intermetallic compound of V, Cr, Fe, Co or Ni that is really a metal, or make a real gap far too wide: in one of our tests three times the measured one.", "The remaining notes are on the crystal's structure and ground state.", "Without a U, r²SCAN can turn an insulating sulfide or selenide with moments into a metal, as r²SCAN did GaV₄S₈ in our tests, though most such metals had no gap in HSE06 either.", "r²SCAN can give a metal moments that are too large, or that the real one lacks, and can choose the wrong order."], "caution": "The crystal's structure or ground state is in some doubt; see the notes after the results.", "values": {"band_gap_eV": 0.4, "gap_type": null, "least_direct_gap_eV": null}, "structure": {"cell": {"a": 13.853, "b": 3.364, "c": 5.947, "beta": 113.06}, "sites": [["Ag", "2a", 0, 0, 0], ["V", "4i", 0.2516, 0, 0.2834], ["S", "4i", 0.1327, 0, 0.4756], ["S", "4i", 0.3483, 0, 0.0106]], "relaxed_in": "r²SCAN", "starting_structure": "a calculated one from the Open Quantum Materials Database"}, "ground_state": {"method": "r²SCAN", "program": "dft", "energy_above_hull_meV_per_atom": 21, "band_gap_eV": 0.0, "magnetic_order": "ferromagnetic", "kind_of_order_is_decided_in_this_method": false}, "notes_on_the_results": {"notes": ["By itself the majority spin has a gap of 0.42 eV, and the minority spin one of 1.00.", "The band edges were sought over the whole zone, but the least direct gap wasn't.", "HSE06's state is the lowest that the DFT code found in a search among other orbitals, spin states and valences, in the ground state's cell and magnetic order.", "It lies 14 meV per atom below the state that HSE06 reaches without a search, which has no gap.", "Its electrons have less symmetry than the structure, which wasn't relaxed in that state.", "A distortion would probably widen the gap.", "The search can miss a lower state, and doesn't try orders of the charges or orbitals that need a larger cell.", "The gap is from a k-mesh of 135 points, and changes by under 1% on one of 336.", "The remaining notes are on the crystal's structure and ground state.", "The magnetic order is undecided, since the lowest states are too close to rank with confidence."]}, "run_times": {"this_property": ["HSE06 single point (7 atoms, 135 k-points, spin-polarised): 65 s on 16 vCPUs (Intel Xeon).", "HSE06 search for a lower state of the electrons (7 atoms, 135 k-points, spin-polarised): 8.1 min on 16 vCPUs (Intel Xeon).", "HSE06 single point with a search for the band edges (7 atoms, 135 k-points, spin-polarised): 16 s on 16 vCPUs (Intel Xeon).", "HSE06 single point with a search for the band edges, on a denser k-mesh (7 atoms, 336 k-points, spin-polarised): 48 s on 16 vCPUs (Intel Xeon).", "Together these used 2.7 vCPU-hours."]}}